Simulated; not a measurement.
{"formula": "NaEuGeO4", "space_group": "Pnma", "property": "electronic permittivity and Born charges", "method": {"name": "HSE06 perturbation theory, with the ions held, on the structure from r²SCAN, in its magnetic order", "program": "dft", "known_error": "In our tests of HSE06 on 15 magnetic insulators, beside four in which it gave no value or didn't finish, the electronic permittivity was typically 6% from the measured one, and no crystal's mean error was much over 10%, except in two compounds of Eu, whose values were 20 and 51% too high."}, "notes": ["The indices and the reflectance, at normal incidence, hold well below the gap and above the vibrations, and the polarisability is by Clausius and Mossotti's relation. A single permittivity is a mean over directions, and the single index and the reflectance follow from the mean electronic permittivity. The principal indices are listed lowest first, and the birefringence is their spread.", "Tensors have x along a and y in the plane of a and b, and a Born tensor is that of the atom at its site's listed position, with a row for each direction of the field. An element's sites are numbered in the structure's order.", "The structure's stability wasn't tested in HSE06.", "The remaining notes are on the crystal's structure and ground state.", "r²SCAN puts Eu's filled 4f levels too high, which narrows the gap of a compound of divalent Eu or closes it, and its volume can be 5% too small. It also binds trivalent Eu too weakly, by about 0.6 eV for each Eu atom beyond its usual error, in our test against measurement.", "Beside the open 4f shell of trivalent Ce, Eu or Yb, the gap in r²SCAN usually opens at the 4f levels, and was 4 to 8 times too narrow in our tests on five oxides.", "r²SCAN can choose the wrong magnetic order, or give one to a crystal that really has none."], "caution": "Some of these results are doubtful; see the notes after them.", "values": {"electronic_permittivity": 3.06, "refractive_index": 1.75, "principal_refractive_indices": [1.726, 1.743, 1.782], "birefringence": 0.057, "reflectance_below_the_gap": 0.074, "electronic_polarisability_Å3_per_formula_unit": 9.76, "electronic_permittivity_tensor": [[3.18, 0, 0], [0, 3.04, 0], [0, 0, 2.98]], "born_charges_e": [{"site": "Na", "mean": 1.08, "tensor": [[1.04, -0.15, -0.01], [-0.11, 1.0, -0.06], [-0.01, -0.05, 1.19]]}, {"site": "Eu", "mean": 3.86, "tensor": [[4.17, 0, -0.18], [0, 4.04, 0], [-0.1, 0, 3.38]]}, {"site": "Ge", "mean": 3.15, "tensor": [[3.37, 0, -0.23], [0, 3.06, 0], [0.2, 0, 3.02]]}, {"site": "O1", "mean": -1.99, "tensor": [[-3.19, 0, 0.14], [0, -1.34, 0], [0.17, 0, -1.44]]}, {"site": "O2", "mean": -1.91, "tensor": [[-1.94, 0, 0.55], [0, -1.32, 0], [0.62, 0, -2.46]]}, {"site": "O3", "mean": -2.1, "tensor": [[-1.73, 0.29, 0.34], [0.38, -2.72, 0.35], [0.4, 0.28, -1.84]]}]}, "structure": {"cell": {"a": 11.533, "b": 6.612, "c": 5.262}, "sites": [["Na", "4a", 0, 0, 0], ["Eu", "4c", 0.2222, 0.25, 0.4916], ["Ge", "4c", 0.4064, 0.25, 0.9383], ["O", "4c", 0.0475, 0.25, 0.6837], ["O", "4c", 0.3953, 0.25, 0.2671], ["O", "8d", 0.1677, 0.5454, 0.2889]], "relaxed_in": "r²SCAN", "starting_structure": "a calculated one from the Materials Project"}, "ground_state": {"method": "r²SCAN", "program": "dft", "energy_above_hull_meV_per_atom": 0, "magnetic_order": "ferromagnetic"}, "notes_on_the_results": {"notes": ["Where the gap without exact exchange is narrow or closed, as it is here, HSE06's electronic permittivity can be far off.", "The remaining notes are on the crystal's structure and ground state.", "Its Eu has a moment of about 6 μB, which marks it as trivalent, or nearly so. The real trivalent ion has no moment in its ground state, since its orbital moment, which is left out here, cancels its spin. r²SCAN also puts its one empty majority-spin 4f level at or just above the Fermi level, which closes any real gap or makes it far too narrow."]}, "run_times": {"this_property": ["HSE06 single point (28 atoms, 24 k-points, spin-polarised): 66 s on 16 vCPUs (AMD EPYC).", "HSE06 DFPT permittivity and Born charges with their ground state (28 atoms, 24 k-points, further k-points of its own for the field's response, spin-polarised): 15 min on 32 vCPUs (Intel Xeon).", "Together these used 8.1 vCPU-hours."]}}